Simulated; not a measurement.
{"formula": "KSrSb", "space_group": "P4/nmm", "property": "band gap", "method": {"name": "HSE06, without phonons or spin–orbit coupling, but for the values that name the coupling", "program": "dft", "known_error": "In our tests on 150 semiconductors to which it gave 1 to 4 eV, HSE06 missed the measured gap by 0.3 eV on average, and was up to about 1 eV too narrow in ionic ones."}, "notes": ["The change that spin–orbit coupling makes to the gap is from HSE06 made self-consistent with it.", "In our tests on 16 gaps under 4 eV, HSE06 with the coupling was 0.2 eV narrower than measured on average, and it can be 1 eV narrower in an ionic crystal."], "values": {"band_gap_eV": 1.87, "gap_type": "indirect, but nearly direct", "valence_top_at": "M", "conduction_bottom_at": "Γ", "least_direct_gap_eV": 1.9, "least_direct_gap_at": "Γ", "band_gap_with_spin_orbit_eV": 1.75, "least_direct_gap_with_spin_orbit_eV": 1.77}, "structure": {"origin_choice": 2, "cell": {"a": 5.572, "c": 8.358}, "sites": [["K", "2c", 0.25, 0.25, 0.3751], ["Sr", "2a", 0.75, 0.25, 0], ["Sb", "2c", 0.25, 0.25, 0.7891]], "relaxed_in": "r²SCAN+rVV10", "starting_structure": "a calculated one from the Open Quantum Materials Database"}, "ground_state": {"method": "r²SCAN+rVV10", "program": "dft", "energy_above_hull_meV_per_atom": 65, "band_gap_eV": 1.71, "band_gap_with_spin_orbit_eV": 1.59, "magnetic_order": "none"}, "notes_on_the_results": {"notes": ["The remaining notes are on the crystal's structure and ground state.", "The crystal lies 65 meV per atom above another structure of this formula, one from our own calculations in space group P6_3/mmc."]}, "run_times": {"this_property": ["HSE06 single point (6 atoms, 32 k-points): 7 s on 16 vCPUs (AMD EPYC).", "HSE06 single point with band energies (6 atoms, 18 k-points, bands at 1 k-point): 4 s on 16 vCPUs (AMD EPYC).", "HSE06+SOC single point with band energies (6 atoms, 18 k-points, bands at 1 k-point): 19 s on 16 vCPUs (AMD EPYC).", "Together these used 8.0 vCPU-minutes."]}}